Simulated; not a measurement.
{"formula": "FeNi3", "space_group": "Cmmm", "property": "magnetic ground state among collinear orders", "method": {"name": "r²SCAN", "program": "dft", "known_error": "On metals of V to Ni other than oxides and halides in our tests, it told rightly whether a magnet has a net moment or is an antiferromagnet in 82 of 96, made strong magnets' net moments 14% too large on average, and gave moments to 13 of 22 that have no magnetic order. Its competing phases and elements may have used one too. Put on one zero, their energies agreed within 0.13 meV per atom in nine of ten, but about one magnetic run in fifty ended in another state."}, "notes": ["The moments are spins alone, and a site's is that within a sphere whose radius is about 0.4 of its atom's shortest bond.", "A label such as Ni1 counts that element's sites, in the structure's order.", "Moments that are too large can reverse the polarisation's sign, as they do in iron.", "r²SCAN puts the magnetic metals Cr, Fe and Co too low in energy beside many of their compounds, so one that has been made can seem unstable, most of all where that element is among its competing phases.", "In our tests r²SCAN made most magnetic metals' net moments too large, a few by over half. A weak moment can be several times too large, and even a large one may not be real."], "caution": "Some of these results are doubtful; see the notes after them.", "structure": {"cell": {"a": 4.948, "b": 7.051, "c": 2.491}, "sites": [["Fe", "2a", 0, 0, 0], ["Ni", "2b", 0.5, 0, 0], ["Ni", "4f", 0.25, 0.25, 0.5]], "relaxed_in": "r²SCAN", "starting_structure": "a calculated one from the Alexandria database"}, "values": {"magnetic_order": "ferromagnetic", "kind_of_order_is_decided_in_this_method": true, "net_moment_μB_per_formula_unit": 5.13, "magnetisation_T": 1.38, "site_moments_μB": {"Fe": 3.05, "Ni1": 0.81, "Ni2": 0.78}, "spin_polarisation_at_fermi_level_percent": -66, "list_of_orders": [{"order": "parallel spins", "energy_meV_per_magnetic_atom": 0}, {"order": "spins opposed in none of the Fe–Fe pairs at 2.49 Å, half at 4.31 Å and none at 4.95 Å", "energy_meV_per_magnetic_atom": 49}, {"order": "spins opposed in half of the Fe–Fe pairs at 2.49 Å, none at 4.31 Å and none at 4.95 Å", "energy_meV_per_magnetic_atom": 74}, {"order": "spins opposed in none of the Fe–Fe pairs at 2.49 Å, half at 4.31 Å and all at 4.95 Å", "energy_meV_per_magnetic_atom": 92}, {"order": "spins opposed in all of the Fe–Fe pairs at 2.49 Å, half at 4.31 Å and all at 4.95 Å", "energy_meV_per_magnetic_atom": 123}]}, "measured": ["Measured on FeNi3 (Cu3Au type (L1_2), Pm-3m): ordered moment 2.97 μB (for Fe, 298 K, neutron diffraction and magnetization).", "Measured on FeNi3 (Pm-3m): ordered moment 3 μB (for Fe, ordered alloy, approximate value, neutron scattering).", "Measured on Ni3Fe (Cu3Au type, Pm-3m): ordered moment 2.99 μB (for Fe, ordered state).", "Measured on Ni3Fe (Pm-3m): saturation magnetisation 1.21 T (aged for maximum atomic ordering, approximate value).", "Measured on Ni3Fe (Cu3Au type, Pm-3m): saturation magnetisation 1.257 T (ordered, approximate).", "Measured on Ni3Fe (Cu3Au type, Pm-3m): saturation moment per atom 1.2 μB (ordered, approximate).", "Measured on Ni3Fe (Cu3Au type, Pm-3m): saturation moment per atom 1.2 μB (0 K, ordered state).", "Measured on Ni3Fe (Pm-3m): saturation moment per atom 1.183 μB (magnetic induction)."], "ground_state": {"method": "r²SCAN", "program": "dft", "energy_above_hull_meV_per_atom": 70}, "notes_on_the_results": {"notes": ["By their coarse meshes of k-points, the list's energies can be several meV off.", "The polarisation is averaged over about 0.1 eV, and is negative since it favours the minority spin.", "The crystal lies 70 meV per atom above another structure of this formula, a measured one (COD 9013941) in space group Pm-3m.", "This is the lowest state found from 12 collinear starts. The list's distances and energies, per Fe or Ni atom, are from rougher runs with fewer k-points, on the structure relaxed from parallel spins. With the two compared states relaxed and with the full k-points, the best other state of short period lies 84 meV per Fe or Ni atom higher. An order that turns over less often, as with two layers up and two down, lies closer to parallel spins, at +49 meV per Fe or Ni atom in the rougher runs, but isn't counted as the best other state. At least one more order whose period is longer than the shortest in its direction lies closer too, and isn't counted either. The list leaves out further states, from +94 up."]}}